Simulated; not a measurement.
{"formula": "SrPdZn11", "space_group": "C2/m", "property": "orbital make-up of the electronic states", "method": {"name": "r²SCAN, with Löwdin's projections of the states", "program": "our DFT code", "known_error": "In our tests on 61 crystals, our DFT code and VASP agreed within 0.05 eV on a centre and 1 point on a share nine times in ten, but another choice of orbitals often changes a share by 10 to 60% of itself, and typically moves a centre by 0.1 eV, or by 0.3 for an early metal's d and 0.7 for a metal's p."}, "notes": ["Our DFT code projects the states on free atoms' orbitals, made orthogonal by Löwdin's method, and our own script averages over energy, so counts and shares are approximate.", "A shell's centre is the mean energy of the middle 80% of its filled states, over all its element's atoms, and its marks are the means around their 10% and 90% points. Its count includes its share of the bonds, so a formally empty shell has one too.", "In our tests against measurement (in arXiv:1505.05245 and arXiv:2007.11150), r²SCAN put the d states of Zn and Cd 1.6 to 3.2 eV too high.", "Energies are from the Fermi level, and states are counted down to −12 eV, or −17 for Zn 3d. A shell may have gaps between its marks, so its centre is a mean and needn't be a level. Weight in a distant band can pull a mark far out, and the centre too.", "Densities of states are of both spins, and are converged to about 5%, except beside narrow peaks and in dips. Those at the Fermi level are averaged over about 0.1 eV, so beside a steep edge they take in its tail.", "The empty d shell of Sr is projected on for the shares, and not for the counts.", "The d shell of Sr is wide enough to take in part of the neighbours' states, so its weight at the Fermi level can be too high."], "caution": "Some of these results are doubtful; see the notes after them.", "structure": {"cell": {"a": 5.1, "b": 12.842, "c": 6.816, "beta": 111.48}, "sites": [["Sr", "2a", 0, 0, 0], ["Pd", "2c", 0, 0, 0.5], ["Zn", "2d", 0, 0.5, 0.5], ["Zn", "4e", 0.25, 0.25, 0], ["Zn", "8j", 0.1139, 0.3834, 0.2304], ["Zn", "8j", 0.1689, 0.177, 0.3585]], "relaxed_in": "r²SCAN", "starting_structure": "a calculated one from the Alexandria database"}, "values": {"filled_shells": {"Pd 4d": {"electrons_per_atom": 9.6, "centre_eV": -3.52, "lower_mark_eV": -5.4, "upper_mark_eV": -2.2}, "Zn 3d": {"electrons_per_atom": 10.0, "centre_eV": -7.62, "lower_mark_eV": -8.3, "upper_mark_eV": -7.1}}, "states_at_the_fermi_level_per_eV_per_atom": 0.36, "mean_states_per_eV_per_atom_in_ranges_from_the_fermi_level": {"−1.5 to 0 eV": 0.34, "−0.3 to 0 eV": 0.38, "0 to 0.3 eV": 0.35, "0 to 1.5 eV": 0.25}, "shares_at_the_fermi_level_percent": {"Sr 4d": 23, "Pd 4d": 5, "Zn 3d": 2, "the rest": 70}, "states_at_the_fermi_level_per_eV_per_atom_of_its_element": {"Sr 4d": 1.08, "Pd 4d": 0.23, "Zn 3d": 0.009}}, "ground_state": {"method": "r²SCAN", "program": "our DFT code", "energy_above_hull_meV_per_atom": 68, "magnetic_order": "none"}, "notes_on_the_results": {"notes": ["Within 1.5 eV of the Fermi level the density of states, per eV and atom and averaged over about 0.1 eV, is highest (0.40) at −0.05 eV. Within 1.5 eV of the Fermi level it is lowest (0.21) at +1.40 eV.", "The rest of the states lies in shells that aren't named, such as most elements' outer s, or in no orbital, as between the atoms. At the Fermi level it is so large that the named shells are a poor description. Most metals' empty p shells aren't projected on, so their neighbours' counts and shares take in part of that weight."]}, "run_times": {"this_property": ["Our DFT code, r²SCAN single point with density of states, 2 runs (13 atoms, 384 k-points, 2,475-point k-mesh for the density of states): 67 to 75 s each on 16 vCPUs (AMD EPYC).", "Of these, the runs added for the analysis of the shells (methods run: r²SCAN) used 18 vCPU-minutes.", "Of these, the runs added for the analysis of the Fermi level (methods run: r²SCAN) used 20 vCPU-minutes.", "A calculation may also rest on runs that weren't added for it."]}}